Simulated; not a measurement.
{"formula": "Mg3GeTe4", "space_group": "I-42m", "property": "electric field gradients and quadrupole couplings", "method": {"name": "r²SCAN+rVV10", "program": "dft", "known_error": "In our tests on 74 crystals, 83 quadrupole couplings of various elements lay typically 10% from the measured ones, and within 25% four times in five, though small ones can be far off."}, "notes": ["The gradients are for atoms at rest. Vzz is the tensor's principal value of largest size. A coupling is the size of eQVzz/h, for the isotope's tabulated quadrupole moment Q (Stone, IAEA, INDC(NDS)-0833, 2021). A site's number counts its element's sites in the structure's order.", "Spin–orbit coupling is left out, which can move the gradients at and beside Te. In our tests it moved some heavy elements' by next to nothing, and Bi's in Bi₂Se₃ by over half.", "The remaining notes are on the crystal's structure and ground state.", "The gap in r²SCAN+rVV10 is typically 20 to 30% too narrow, by our tests."], "structure": {"cell": {"a": 6.502, "c": 13.019}, "sites": [["Mg", "2a", 0, 0, 0], ["Mg", "4d", 0, 0.5, 0.25], ["Ge", "2b", 0, 0, 0.5], ["Te", "8i", 0.2424, 0.2424, 0.1282]], "relaxed_in": "r²SCAN+rVV10", "starting_structure": "a calculated one from the Alexandria database"}, "values": {"sites": {"Mg1": {"Vzz_1e21_V_per_m2": -0.26, "asymmetry": 0.0, "Vzz_axis": "along c", "isotope": "25Mg", "quadrupole_coupling_size_MHz": 1.27, "highest_NQR_line_MHz": 0.38}, "Mg2": {"Vzz_1e21_V_per_m2": 0.125, "asymmetry": 0.0, "Vzz_axis": "along c", "isotope": "25Mg", "quadrupole_coupling_size_MHz": 0.601, "highest_NQR_line_MHz": 0.18}, "Ge": {"Vzz_1e21_V_per_m2": -0.154, "asymmetry": 0.0, "isotope": "73Ge", "quadrupole_coupling_size_MHz": 0.729, "highest_NQR_line_MHz": 0.121}, "Te": {"Vzz_1e21_V_per_m2": 12.0, "asymmetry": 0.06}}}, "ground_state": {"method": "r²SCAN+rVV10", "program": "dft", "energy_above_hull_meV_per_atom": 115, "magnetic_order": "none"}, "run_times": {"this_property": ["r²SCAN+rVV10 single point with electric field gradients (8 atoms, 147 k-points): 22 s on 4 vCPUs (AMD EPYC)."]}}